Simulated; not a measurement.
{"formula": "SrAsH", "space_group": "P2_1/m", "property": "orbital make-up of the electronic states", "method": {"name": "r²SCAN, with Löwdin's projections of the states", "program": "our DFT code", "known_error": "In our tests on 61 crystals, our DFT code and VASP agreed within 0.05 eV on a centre and 1 point on a share nine times in ten, but another choice of orbitals often changes a share by 10 to 60% of itself, and typically moves a centre by 0.1 eV, or by 0.3 for an early metal's d and 0.7 for a metal's p."}, "notes": ["Our DFT code projects the states on free atoms' orbitals, made orthogonal by Löwdin's method, and our own script averages over energy, so counts and shares are approximate.", "A shell's centre is the mean energy of the middle 80% of its filled states, over all its element's atoms, and its marks are the means around their 10% and 90% points. Its count includes its share of the bonds, so a formally empty shell has one too.", "Energies are from the valence-band top, and states are counted down to −12 eV, or −17 for As 4s and As 4p. A shell may have gaps between its marks, so its centre is a mean and needn't be a level. Weight in a distant band can pull a mark far out, and the centre too.", "The shares of the highest filled and the lowest empty state are means over any states that are degenerate with them. Those within 0.3 eV can differ, since a flatter band nearby can outweigh that state.", "The rest of the states lies in shells that aren't named, such as most elements' outer s, or in no orbital, as between the atoms. Most metals' empty p shells aren't projected on, so their neighbours' counts and shares take in part of that weight.", "The empty d shell of Sr is projected on for the shares, and not for the counts.", "The d shell of Sr is wide enough to take in part of the neighbours' states, so its weight in the filled states can be too high."], "structure": {"cell": {"a": 4.382, "b": 4.775, "c": 6.473, "beta": 97.34}, "sites": [["Sr", "2e", 0.2409, 0.25, 0.2534], ["As", "2e", 0.2669, 0.25, 0.7606], ["H", "2e", 0.9634, 0.25, 0.6113]], "relaxed_in": "r²SCAN", "starting_structure": "a calculated one from the Alexandria database"}, "values": {"filled_shells": {"As 4s": {"electrons_per_atom": 1.7, "centre_eV": -10.12, "lower_mark_eV": -11.1, "upper_mark_eV": -4.6}, "As 4p": {"electrons_per_atom": 4.5, "centre_eV": -1.93, "lower_mark_eV": -4.7, "upper_mark_eV": -0.9}, "H 1s": {"electrons_per_atom": 1.1, "centre_eV": -6.94, "lower_mark_eV": -11.0, "upper_mark_eV": -4.2}}, "shares_within_0.3_eV_of_the_valence_band_top_percent": {"As 4p": 91, "Sr 4d": 7, "the rest": 2}, "shares_within_0.3_eV_of_the_conduction_band_bottom_percent": {"Sr 4d": 75, "As 4p": 16, "H 1s": 5, "As 4s": 1, "the rest": 3}, "shares_of_the_highest_filled_state_percent": {"As 4p": 98, "the rest": 2}, "shares_of_the_lowest_empty_state_percent": {"Sr 4d": 79, "As 4p": 14, "H 1s": 5, "As 4s": 1, "the rest": 2}}, "ground_state": {"method": "r²SCAN", "program": "our DFT code", "energy_above_hull_meV_per_atom": 0, "magnetic_order": "none"}, "notes_on_the_results": {"notes": ["The remaining notes are on the crystal's structure and ground state.", "At its size, the gap in r²SCAN is typically 20 to 40% too narrow, by our tests, and can be under half the real one."]}, "run_times": {"this_property": ["Our DFT code, r²SCAN single point with density of states, 2 runs (6 atoms, 144 k-points, 1,404-point k-mesh for the density of states): 11 to 12 s each on 16 vCPUs (Intel Xeon).", "Of these, the runs added for the analysis of the shells (methods run: r²SCAN) used 2.9 vCPU-minutes.", "Of these, the runs added for the analysis of the band edges (methods run: r²SCAN) used 3.2 vCPU-minutes.", "A calculation may also rest on runs that weren't added for it."]}}